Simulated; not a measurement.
{"formula": "Ag3Au2Zn4", "space_group": "C2/m", "property": "Bader charges", "method": {"name": "r²SCAN, with Bader's analysis of the density", "program": "our DFT code", "known_error": "In our tests on over 100 crystals, our DFT code's and VASP's mean charges of an element differed by 0.01 e in the median, and by about 0.3 e at most, in perchlorates, where our DFT code's match a calculation with all the electrons."}, "notes": ["Sites are numbered by element in the order of the structure's list, and are given only where an element's atoms differ by 0.05 e or more.", "A Bader charge is not an oxidation state: in a salt it's usually smaller, and in an alloy it also counts how the atoms share the space.", "Our own script averages the atoms' charges, and gives any maximum of the density on a bond between two like atoms of a non-metal or metalloid to those atoms.", "Electrons between the atoms, as in an electride, count as an atom's unless the density has a maximum there.", "The values leave out spin–orbit coupling."], "values": {"mean_charges_e": {"Ag": -0.09, "Au": -0.76, "Zn": 0.45}, "charges_of_unlike_sites_e": {"Zn1": 0.4, "Zn2": 0.49}, "mean_basin_volumes_Å3": {"Ag": 16.8, "Au": 20.8, "Zn": 12.4}}, "structure": {"cell": {"a": 7.64, "b": 4.473, "c": 8.29, "beta": 88.79}, "sites": [["Ag", "2a", 0, 0, 0], ["Ag", "4i", 0.333, 0, 0.4315], ["Au", "4i", 0.3329, 0, 0.7835], ["Zn", "4i", -0.0004, 0, 0.3338], ["Zn", "4i", 0.3335, 0, 0.1078]], "relaxed_in": "r²SCAN", "starting_structure": "a calculated one from the Alexandria database"}, "ground_state": {"method": "r²SCAN", "program": "our DFT code", "energy_above_hull_meV_per_atom": 13, "magnetic_order": "none"}, "run_times": {"this_property": ["Our DFT code, r²SCAN single point with Bader charges (9 atoms, 605 k-points): 15 s on 16 vCPUs (AMD EPYC)."]}}